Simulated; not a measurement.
{"formula": "ScMn6Si6", "space_group": "P6/mmm", "property": "orbital make-up of the electronic states", "method": {"name": "r²SCAN, with Löwdin's projections of the states", "program": "our DFT code", "known_error": "In our tests on 61 crystals, our DFT code and VASP agreed within 0.05 eV on a centre and 1 point on a share nine times in ten, but another choice of orbitals often changes a share by 10 to 60% of itself, and typically moves a centre by 0.1 eV, or by 0.3 for an early metal's d and 0.7 for a metal's p."}, "notes": ["Our DFT code projects the states on free atoms' orbitals, made orthogonal by Löwdin's method, and our own script averages over energy, so counts and shares are approximate.", "A shell's centre is the mean energy of the middle 80% of its filled states, over all its element's atoms, and its marks are the means around their 10% and 90% points. Its count includes its share of the bonds, so a formally empty shell has one too.", "Energies are from the Fermi level, and states are counted down to −12 eV, or −17 for Sc 3d and Si 3p. A shell may have gaps between its marks, so its centre is a mean and needn't be a level. Weight in a distant band can pull a mark far out, and the centre too.", "Densities of states are of both spins, and are converged to about 5%, except beside narrow peaks and in dips. Those at the Fermi level are averaged over about 0.1 eV, so beside a steep edge they take in its tail.", "The rest of the states lies in shells that aren't named, such as most elements' outer s, or in no orbital, as between the atoms. Most metals' empty p shells aren't projected on, so their neighbours' counts and shares take in part of that weight.", "The d shell of Sc is wide enough to take in part of the neighbours' states, so its weight in the filled states and at the Fermi level can be too high.", "The remaining notes are on the crystal's structure and ground state.", "r²SCAN can give a metal moments that are too large, or that the real one lacks, and can choose the wrong order."], "structure": {"cell": {"a": 4.992, "c": 7.818}, "sites": [["Sc", "1a", 0, 0, 0], ["Mn", "6i", 0.5, 0, 0.2502], ["Si", "2c", "1/3", "2/3", 0], ["Si", "2d", "1/3", "2/3", 0.5], ["Si", "2e", 0, 0, 0.3452]], "relaxed_in": "r²SCAN", "starting_structure": "a calculated one, made by putting other elements into a structure from the Materials Project or the Crystallography Open Database and relaxing it with the learned potential PET-OMat"}, "values": {"filled_shells": {"Sc 3d": {"electrons_per_atom": 2.0, "centre_eV": -2.34, "lower_mark_eV": -6.9, "upper_mark_eV": -0.4}, "Mn 3d": {"electrons_per_atom": 5.9, "centre_eV": -2.04, "lower_mark_eV": -4.5, "upper_mark_eV": -0.6}, "Si 3p": {"electrons_per_atom": 3.0, "centre_eV": -3.7, "lower_mark_eV": -7.7, "upper_mark_eV": -1.1}}, "states_at_the_fermi_level_per_eV_per_atom": 0.21, "mean_states_per_eV_per_atom_in_ranges_from_the_fermi_level": {"−1.5 to 0 eV": 0.95, "−0.3 to 0 eV": 0.37, "0 to 0.3 eV": 0.2, "0 to 1.5 eV": 0.44}, "shares_at_the_fermi_level_percent": {"Mn 3d": 70, "Si 3p": 15, "Sc 3d": 7, "the rest": 7}, "states_at_the_fermi_level_per_eV_per_atom_of_its_element": {"Sc 3d": 0.2, "Mn 3d": 0.32, "Si 3p": 0.07}}, "ground_state": {"method": "r²SCAN", "program": "our DFT code", "energy_above_hull_meV_per_atom": 2, "magnetic_order": "antiferromagnetic"}, "notes_on_the_results": {"notes": ["Within 1.5 eV of the Fermi level the density of states, per eV and atom and averaged over about 0.1 eV, is highest (1.71) at −1.00 eV. It stays above half of that from −1.28 to −0.38 eV. Within 1.5 eV of the Fermi level it is lowest (0.19) at +0.30 eV."]}, "run_times": {"this_property": ["Our DFT code, r²SCAN single point with density of states (26 atoms, 192 k-points, 1,125-point k-mesh for the density of states, spin-polarised): 43 s on 16 vCPUs (AMD EPYC)."]}}